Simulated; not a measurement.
{"formula": "FeCo2PdN", "space_group": "P4/mmm", "property": "magnetic moments under pressure", "method": {"name": "r²SCAN, from cells of slightly less and more volume with the shape and atoms relaxed, at 0 K", "program": "dft", "known_error": "In our tests of r²SCAN on three strongly magnetic metals, the net moment's fall with pressure was within 12% of the measured one in two of them, but three times too small in YFe₂, and in 29 crystals whose d ln m/d ln V was 1 or more, another meta-GGA found no magnetic order in half, and typically differed by a factor of two in the rest."}, "notes": ["The remaining notes are on the crystal's structure and ground state.", "r²SCAN can give a metal moments that are too large, or that the real one lacks, and can choose the wrong order.", "r²SCAN puts the magnetic metals Cr, Fe and Co too low in energy beside many of their compounds, so this crystal's energy above the hull may be too high."], "structure": {"cell": {"a": 3.768, "c": 3.888}, "sites": [["Fe", "1a", 0, 0, 0], ["Co", "2e", 0, 0.5, 0.5], ["Pd", "1c", 0.5, 0.5, 0], ["N", "1b", 0, 0, 0.5]], "relaxed_in": "r²SCAN", "starting_structure": "a calculated one from the Alexandria database"}, "values": {"log_moment_slope_with_log_volume": 0.61, "hydrostatic_bulk_modulus_GPa": 208}, "ground_state": {"method": "r²SCAN", "program": "dft", "energy_above_hull_meV_per_atom": 10, "magnetic_order": "ferromagnetic"}, "notes_on_the_results": {"notes": ["With 2% less and more volume (steps of 0.02 in ln V), and the shape and atoms relaxed, in the same magnetic order, the pressure changes by +4.38 and −3.92 GPa, which is a bulk modulus of 208 GPa. Each 1% of volume changes a by 0.31% and c by 0.37%.", "The integral of the spin density's size, which is 1.48 μB per atom, changes by −1.13% when squeezed and by +1.29% when stretched, so d ln m/d ln V is 0.61. The net moment changes by −0.054 and +0.065 μB per formula unit."]}, "run_times": {"this_property": ["r²SCAN relaxation in a fixed cell, 5 runs (5 atoms, 1,568 k-points, spin-polarised, 1 step): 8 to 11 s each on 16 vCPUs (AMD EPYC), summing to 46 s."]}}